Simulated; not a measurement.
{"formula": "Eu3Y(PO4)4", "space_group": "Cm", "property": "relaxed structure and formation energy", "method": {"name": "r²SCAN", "program": "dft", "known_error": "On oxides and halides in our tests, it missed measured formation enthalpies by 0.07 eV per atom and volumes by 1% on average. Its competing phases and elements may have used any of our builds. Put on one zero, their energies agreed within 0.13 meV per atom in nine of ten, but about one magnetic run in fifty ended in another state."}, "notes": ["A learned potential took the relaxation's first steps, and DFT finished it. No distortion of lower symmetry was looked for, except any that an order of spins or orbitals brings, so the crystal may be unstable against one.", "The hull is built from a list of measured and predicted phases of these elements, in the same method. Most of those were relaxed by a learned potential and then loosely by DFT, which in a few left the potential's cell as it was.", "In our tests the cohesive energies of 22 transition metals missed by 0.4 eV per atom on average, and a compound carries its elements' errors in proportion.", "A label such as Eu1 counts that element's sites, in the structure's order.", "Our list of phases has no other structure of this formula, so none was compared.", "r²SCAN puts Eu's filled 4f levels too high, which narrows the gap of a compound of divalent Eu or closes it, and its volume can be 5% too small. It also binds trivalent Eu too weakly, by about 0.6 eV for each Eu atom beyond its usual error, in our test against measurement.", "Beside the open 4f shell of trivalent Ce, Eu or Yb, the gap in r²SCAN usually opens at the 4f levels, and was 4 to 8 times too narrow in our tests on five oxides.", "r²SCAN can choose the wrong magnetic order, or give one to a crystal that really has none."], "caution": "Some of these results are doubtful; see the notes after them.", "values": {"formation_energy_eV_per_atom": -3.049, "energy_above_hull_meV_per_atom": 5, "cohesive_energy_eV_per_atom": 5.95, "band_gap_eV": 0.63, "density_g_per_cm3": 5.12, "volume_Å3_per_atom": 12.48, "magnetic_order": "ferromagnetic", "kind_of_order_is_decided_in_this_method": false, "net_moment_μB_per_formula_unit": 18.0, "dimensions_of_bonding": 3, "is_polar": true, "nearest_neighbours_Å": {"P–O": 1.54, "Y–O": 2.33, "Eu–O": 2.35}, "neighbours": {"Eu1, Eu2 and Eu3": "8 O at 2.35 to 2.46 Å [distorted EuO₈ triangular dodecahedron]", "Y": "8 O at 2.33 to 2.39 Å [distorted YO₈ triangular dodecahedron]", "P1, P2, P3 and P4": "4 O at 1.54 to 1.55 Å", "O1, O2, O3, O8, O10 and O11": "1 P at 1.54 Å and 2 Eu at 2.36 to 2.46 Å", "O4, O5, O6, O7, O9 and O12": "1 P at 1.54 to 1.55 Å, 1 Y at 2.33 to 2.39 Å and 1 Eu at 2.35 to 2.46 Å"}, "shortest_distances_of_other_pairs_Å": {"Eu–Y": 3.81, "Eu–Eu": 3.82}, "lowest_mixture_of_other_formulas": [{"formula": "EuPO4", "space_group": "P2_1/c", "share_of_atoms": 0.75, "formation_energy_eV_per_atom": -2.972, "structure_is_from": "the Materials Project"}, {"formula": "YPO4", "space_group": "I4_1/amd", "share_of_atoms": 0.25, "formation_energy_eV_per_atom": -3.301, "structure_is_from": "the Materials Project"}], "energy_above_that_mixture_meV_per_atom": 5}, "structure": {"cell": {"a": 9.292, "b": 7.007, "c": 9.293, "beta": 97.88}, "sites": [["Eu", "2a", 0, 0, 0], ["Eu", "2a", 0.1246, 0, 0.6234], ["Eu", "2a", 0.5, 0, 0.498], ["Y", "2a", 0.6235, 0, 0.1226], ["P", "2a", 0.2501, 0, 0.2455], ["P", "2a", 0.3756, 0, 0.8744], ["P", "2a", 0.7476, 0, 0.7503], ["P", "2a", 0.8716, 0, 0.3709], ["O", "2a", 0.2106, 0, 0.8813], ["O", "2a", 0.2401, 0, 0.4093], ["O", "2a", 0.3822, 0, 0.7093], ["O", "2a", 0.4142, 0, 0.2353], ["O", "2a", 0.7062, 0, 0.3769], ["O", "2a", 0.7376, 0, 0.9143], ["O", "2a", 0.8781, 0, 0.2057], ["O", "2a", 0.9114, 0, 0.7405], ["O", "4b", 0.1709, 0.1734, 0.1674], ["O", "4b", 0.1692, 0.3277, 0.6709], ["O", "4b", 0.449, 0.327, 0.4485], ["O", "4b", 0.4542, 0.1718, 0.9527]], "relaxed_in": "r²SCAN", "before_relaxation": {"source": "a guess, made by putting other elements into another crystal's structure, and relaxing or resizing it with learned potentials", "space_group": "Cm", "cell": {"a": 9.279, "b": 7.002, "c": 9.28, "beta": 97.98}, "sites": [["Eu", "2a", 0, 0, 0], ["Eu", "2a", 0.1247, 0, 0.6241], ["Eu", "2a", 0.4988, 0, 0.4993], ["Y", "2a", 0.6241, 0, 0.1251], ["P", "2a", 0.2504, 0, 0.2475], ["P", "2a", 0.3767, 0, 0.8765], ["P", "2a", 0.7488, 0, 0.7519], ["P", "2a", 0.8722, 0, 0.3728], ["O", "2a", 0.2125, 0, 0.8851], ["O", "2a", 0.2413, 0, 0.4119], ["O", "2a", 0.385, 0, 0.7121], ["O", "2a", 0.4143, 0, 0.2374], ["O", "2a", 0.7074, 0, 0.3796], ["O", "2a", 0.7388, 0, 0.9157], ["O", "2a", 0.8798, 0, 0.2081], ["O", "2a", 0.9127, 0, 0.7426], ["O", "4b", 0.1719, 0.1745, 0.1714], ["O", "4b", 0.1722, 0.327, 0.6732], ["O", "4b", 0.4499, 0.3272, 0.4509], ["O", "4b", 0.4557, 0.1717, 0.9549]]}}, "notes_on_the_results": {"notes": ["Through its 8 O, Eu1 shares edges with 1 Eu, 3 Y and 2 P, and corners with 4 P. Through its 8 O, Eu2 shares edges with 4 Eu and 2 P, and corners with 4 P. Through its 8 O, Eu3 shares edges with 3 Eu, 1 Y and 2 P, and corners with 4 P. Through its 8 O, Y shares edges with 4 Eu and 2 P, and corners with 4 P. Through its 4 O, P1 shares edges with 2 Eu, and corners with 1 Eu and 3 Y. Through their 4 O, P2 and P4 each share edges with 1 Eu and 1 Y, and corners with 4 Eu. Through its 4 O, P3 shares edges with 2 Eu, and corners with 3 Eu and 1 Y.", "The formation energy is relative to distorted bcc Eu (antiferromagnetic in r²SCAN), hcp Y (ferromagnetic in r²SCAN, unlike the real metal; the moments lower that metal by about 40 meV per Y atom), black P (measured enthalpies usually start from red P or else from white P, which lies higher) and O₂ molecules.", "The relaxed crystal is itself among the listed phases, one built by analogy with a form of Gd₃TbP₄O₁₆.", "Its Eu has a moment of about 6 μB, which marks it as trivalent, or nearly so. The real trivalent ion has no moment in its ground state, since its orbital moment, which is left out here, cancels its spin. r²SCAN also puts its one empty majority-spin 4f level at or just above the Fermi level, which closes any real gap or makes it far too narrow.", "The magnetic order is undecided, since the lowest states are too close to rank with confidence.", "Whether the band gap is direct is left open, since the calculated cell is nearly 2 copies of a smaller one, whose bands it folds together."]}, "run_times": {"relaxation_and_ground_state": ["The learned potential PET-OMat, first guess at the structure, which DFT may not use (24 atoms): 10 s on 4 vCPUs (AMD EPYC).", "r²SCAN single point (24 atoms, 30 k-points, spin-polarised): 3.8 min on 4 vCPUs (Intel Xeon).", "r²SCAN single point (48 atoms, 25 k-points, spin-polarised, light settings): 4.9 min on 16 vCPUs (Intel Xeon).", "r²SCAN relaxation (24 atoms, 64 k-points, spin-polarised, 8 steps): 6.2 min on 16 vCPUs (Intel Xeon).", "r²SCAN single point, 31 runs (spin-polarised): from 12 s (24 atoms, 50 k-points, light settings) to 3.9 min (48 atoms, 24 k-points, light settings) on 16 vCPUs, summing to 27 min.", "r²SCAN relaxation, 4 runs (spin-polarised): from 51 s (24 atoms, 128 k-points, 5 steps) to 1.9 min (48 atoms, 64 k-points, 5 steps) on 16 vCPUs (Intel Xeon), summing to 5.4 min.", "r²SCAN single point with band energies, 2 runs (24 atoms, 128 k-points, spin-polarised): 88 s (bands at 76 k-points) and 1.7 min (bands at 154 k-points) on 16 vCPUs (Intel Xeon).", "Together these used 13 vCPU-hours."]}}